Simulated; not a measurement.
{"formula": "Sc2PtZn", "space_group": "Fm-3m", "property": "surface energy and work function", "of": {"face": "(1 1 1)", "terminations": ["Zn, with Sc at 0.95 Å beneath it as cut", "Sc, with Pt at 0.95 Å beneath it as cut"]}, "method": {"name": "r²SCAN on a slab", "program": "dft", "known_error": "In our r²SCAN tests, work functions were 0.2 eV too low on average and up to 0.7 (37 faces of 16 crystals), and five elements' mean surface energies within 21% of measurement; compounds' are untested."}, "notes": ["The surface stress is rough: in our test on one face of a metal, it went from 0.8 to 1.9 N/m with the mesh and the thickness.", "The cut breaks 21.2 Sc–Zn (2.86 Å), 15.9 Pt–Zn (3.30 Å), 15.9 Sc–Sc (3.30 Å) and 10.6 Sc–Pt (2.86 Å) bonds per nm², for the two new faces together.", "The slab's two sides differ, so its energy and stress are their means, and any pair of numbers is in the order of the terminations.", "The slab is bare and stoichiometric. A learned potential (PET-OMat) chose its cut and starting positions, from which r²SCAN relaxed it, with its middle held. A reconstruction may have been missed, and no other thickness was tried.", "The values leave out spin–orbit coupling."], "structure": {"cell": {"a": 6.596}, "sites": [["Sc", "8c", 0.25, 0.25, 0.25], ["Pt", "4a", 0, 0, 0], ["Zn", "4b", 0.5, 0.5, 0.5]], "relaxed_in": "r²SCAN", "starting_structure": "a calculated one from the Open Quantum Materials Database", "slab": {"atoms": 16, "thickness_A": 15.2, "surface_cell": {"a": 4.66, "b": 4.66, "gamma": 120.0}}}, "values": {"mean_surface_energy_J_per_m2": 1.48, "work_function_eV": [4.1, 2.71], "mean_tensile_surface_stress_averaged_over_directions_N_per_m": 2.2, "outer_atoms_move_out_from_slab_middle_A": [{"Zn": -0.09}, {"Sc": -0.06}]}, "ground_state": {"method": "r²SCAN", "program": "dft", "energy_above_hull_meV_per_atom": 0, "magnetic_order": "none"}, "notes_on_the_results": {"notes": ["Another cut of this face gives 1.45 J/m²."]}, "run_times": {"this_property": ["The learned potential PET-OMat, first guess at the structure, which DFT may not use (4 atoms): 8 s on 4 vCPUs (AMD EPYC).", "The learned potential PET-OMat, screening and relaxations of candidate slabs, 3 runs (at most 112 atoms): from 29 s (1 face) to 1.8 min (8 faces) on 16 vCPUs (AMD EPYC), summing to 2.9 min.", "r²SCAN relaxation in a fixed cell, 4 runs (cell with vacuum): from 16 s (16 atoms, 64 k-points, 4 steps) to 46 s (32 atoms, 40 k-points, 5 steps) on 16 vCPUs, summing to 1.9 min.", "r²SCAN single point, 5 runs: from 17 s (16 atoms, 144 k-points, cell with vacuum) to 41 s (32 atoms, 84 k-points, cell with vacuum) on 16 vCPUs (AMD EPYC), summing to 2.4 min.", "r²SCAN single point, 3 runs (4 atoms): from 25 s (2,592 k-points) to 59 s (3,024 k-points) on 4 vCPUs, summing to 2.0 min.", "Together these used 2.1 vCPU-hours.", "These runs were for 4 cuts of its faces together."]}}